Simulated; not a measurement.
{"formula": "TiVAl", "space_group": "P6_3/mmc", "property": "Bader charges", "method": {"name": "r²SCAN, with Bader's analysis of the density", "program": "our DFT code", "known_error": "In our tests on over 100 crystals, our DFT code's and VASP's mean charges of an element differed by 0.01 e in the median, and by about 0.3 e at most, in perchlorates, where our DFT code's match a calculation with all the electrons."}, "notes": ["A Bader charge is not an oxidation state: in a salt it's usually smaller, and in an alloy it also counts how the atoms share the space.", "Our own script averages the atoms' charges, and gives any maximum of the density on a bond between two like atoms of a non-metal or metalloid to those atoms.", "Electrons between the atoms, as in an electride, count as an atom's unless the density has a maximum there.", "The remaining notes are on the crystal's structure and ground state.", "r²SCAN can give a metal moments that are too large, or that the real one lacks, and can choose the wrong order.", "r²SCAN's large moments on V made several metals' volumes over 5% too large in our tests."], "structure": {"cell": {"a": 4.463, "c": 5.414}, "sites": [["Ti", "2a", 0, 0, 0], ["V", "2c", "1/3", "2/3", 0.25], ["Al", "2d", "1/3", "2/3", 0.75]], "relaxed_in": "r²SCAN", "starting_structure": "a calculated one from the Open Quantum Materials Database"}, "values": {"mean_charges_e": {"Ti": 0.89, "V": -0.27, "Al": -0.62}, "mean_basin_volumes_Å3": {"Ti": 12.3, "V": 16.6, "Al": 17.8}}, "ground_state": {"method": "r²SCAN", "program": "our DFT code", "energy_above_hull_meV_per_atom": 46, "magnetic_order": "antiferromagnetic"}, "run_times": {"this_property": ["Our DFT code, r²SCAN single point with Bader charges (6 atoms, 1,089 k-points, spin-polarised): 61 s on 4 vCPUs (AMD EPYC)."]}}